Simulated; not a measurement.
{"formula": "Ce2O3", "space_group": "P-3m1", "property": "the gap and the moments in a hybrid functional", "method": {"name": "a hybrid functional, starting from the crystal as relaxed in r²SCAN+U (U = 1 eV on Ce)", "program": "dft", "settings": {"hybrid": "B3LYP"}, "run_in": "B3LYP", "as_run": ["The DFT code calculated the crystal as relaxed in r²SCAN+U, with no atom moved and in its magnetic order, in B3LYP, which has 20% exact exchange at every range, with parameters fitted to molecules."], "in_general": "Bands and any moments are made self-consistent in the hybrid from the ground state's magnetic order, with atoms held and without spin–orbit coupling. The less a crystal screens, the more exact exchange it needs. In our tests against 125 nonmagnetic solids' measured gaps, HSE06 was mostly nearer where PBE0 gave under 5 eV, which averaged 0.5 too wide. PBE0 was nearer above. Beyond 6.5 eV both fell short. The DFT code gives the levels and the moments, and our own scripts find the band edges among them.", "caveats": ["A structure of 1926 has it in P321. This is the accepted one, in P-3m1."]}, "notes": ["The DFT code calculated the crystal as relaxed in r²SCAN+U, with no atom moved and in its magnetic order, in B3LYP, which has 20% exact exchange at every range, with parameters fitted to molecules."], "structure": {"cell": {"a": 3.877, "c": 6.091}, "sites": [["Ce", "2d", "1/3", "2/3", 0.2458], ["O", "1a", 0, 0, 0], ["O", "2d", "1/3", "2/3", 0.6457]], "relaxed_in": "r²SCAN+U (U = 1 eV on Ce)", "starting_structure": "a calculated one from the Materials Project"}, "values": {"band_gap_by_B3LYP_in_eV": 3.21}, "notes_on_the_results": {"notes": ["Band gap (B3LYP): 3.21 eV, indirect, from Γ to K. The least direct gap is 3.22 eV, at K. r²SCAN+U's own gap is 1.33 eV, and direct.", "Moments in B3LYP: Ce 0.92 (0.92 before) μB, with a net moment of 0.00 μB per formula unit."]}, "run_times": {"this_calculation": ["B3LYP single point with band energies (5 atoms, 108 k-points, bands at 2 k-points, spin-polarised): 32 s on 16 vCPUs (AMD EPYC)."]}}